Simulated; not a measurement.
{"formula": "Li4RuPdGa2", "space_group": "P-4m2", "property": "Mössbauer parameters", "of": {"nucleus": "99Ru"}, "method": {"name": "r²SCAN", "program": "dft", "known_error": "In our tests its isomer shifts missed 11 measured ones by 0.06 mm/s on average, of a range of 1.9."}, "notes": ["The parameters are for atoms at rest. Velocities are for the γ ray of 89.4 keV. The coupling is eQVzz, for the excited level's tabulated quadrupole moment Q of +231 mb (Stone, IAEA, INDC(NDS)-0833, 2021).", "The isomer shift is against Ru metal, from the density at the nucleus by a straight line that is fitted to the measured shifts of 11 sites. Four of those are complex ions, which we calculated in salts of our own choice. We haven't compared this nucleus's calculated couplings with measured ones."], "caution": "Some of these results are doubtful; see the notes after them.", "values": {"sites": {"Ru": {"isomer_shift_mm_per_s": -0.3, "quadrupole_coupling_mm_per_s": 0.01}}}, "structure": {"cell": {"a": 4.225, "c": 6.045}, "sites": [["Li", "1a", 0, 0, 0], ["Li", "1c", 0.5, 0.5, 0.5], ["Li", "2g", 0, 0.5, 0.2562], ["Ru", "1b", 0.5, 0.5, 0], ["Pd", "1d", 0, 0, 0.5], ["Ga", "2g", 0, 0.5, 0.7692]], "relaxed_in": "r²SCAN", "starting_structure": "a calculated one from the Open Quantum Materials Database"}, "ground_state": {"method": "r²SCAN", "program": "dft", "energy_above_hull_meV_per_atom": 6, "magnetic_order": "none"}, "notes_on_the_results": {"notes": ["At Ru, a coarser mesh of k-points changes the quadrupole coupling by 0.01 mm/s.", "So its gradient, in 10²¹ V/m², isn't given as a value: Vzz = +0.117 along c and η = 0.", "By Löwdin's projections, Ru's d orbitals hold 7.75 electrons, and dxy + dx²−y² − (dxz + dyz)/2 − dz² is 0.00, with z along the axis of Vzz. These counts move charge from anions to cations, so they compare only between sites with like neighbours, and to about 0.03 electron. A positive imbalance makes Vzz more positive, but uneven p orbitals, which aren't counted, often outweigh it."]}, "run_times": {"this_property": ["r²SCAN single point with electric field gradients (8 atoms, 3,528 k-points): 25 s on 16 vCPUs (Intel Xeon).", "r²SCAN single point with electric field gradients (8 atoms, 1,694 k-points): 39 s on 4 vCPUs (Intel Xeon).", "r²SCAN single point (8 atoms, 810 k-points): 37 s on 4 vCPUs (Intel Xeon).", "Together these used 12 vCPU-minutes."]}}